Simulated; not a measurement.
{"formula": "Ba2Pt", "space_group": "P4_2/mnm", "property": "orbital make-up of the electronic states", "method": {"name": "r²SCAN, with Löwdin's projections of the states", "program": "our DFT code", "known_error": "In our tests on 61 crystals, our DFT code and VASP agreed within 0.05 eV on a centre and 1 point on a share nine times in ten, but another choice of orbitals often changes a share by 10 to 60% of itself, and typically moves a centre by 0.1 eV, or by 0.3 for an early metal's d and 0.7 for a metal's p."}, "notes": ["Our DFT code projects the states on free atoms' orbitals, made orthogonal by Löwdin's method, and our own script averages over energy, so counts and shares are approximate.", "A shell's centre is the mean energy of the middle 80% of its filled states, over all its element's atoms, and its marks are the means around their 10% and 90% points. Its count includes its share of the bonds, so a formally empty shell has one too.", "Energies are from the Fermi level, and states are counted down to −12 eV, or −17 for Ba 5p. A shell may have gaps between its marks, so its centre is a mean and needn't be a level. Weight in a distant band can pull a mark far out, and the centre too.", "Densities of states are of both spins, and are converged to about 5%, except beside narrow peaks and in dips. Those at the Fermi level are averaged over about 0.1 eV, so beside a steep edge they take in its tail.", "The rest of the states lies in shells that aren't named, such as most elements' outer s, or in no orbital, as between the atoms. Most metals' empty p shells aren't projected on, so their neighbours' counts and shares take in part of that weight.", "The empty d shell of Ba is projected on for the shares, and not for the counts.", "The d shell of Ba is wide enough to take in part of the neighbours' states, so its weight at the Fermi level can be too high.", "These states are calculated without spin–orbit coupling, which would split Ba 5p and Pt 5d."], "structure": {"cell": {"a": 7.509, "c": 4.646}, "sites": [["Ba", "4f", 0.2998, 0.2998, 0], ["Pt", "2a", 0, 0, 0]], "relaxed_in": "r²SCAN", "starting_structure": "a calculated one from the Alexandria database"}, "values": {"filled_shells": {"Ba 5p": {"electrons_per_atom": 6.0, "centre_eV": -14.11, "lower_mark_eV": -14.3, "upper_mark_eV": -14.0}, "Pt 5d": {"electrons_per_atom": 9.5, "centre_eV": -2.85, "lower_mark_eV": -3.1, "upper_mark_eV": -2.6}}, "states_at_the_fermi_level_per_eV_per_atom": 0.35, "mean_states_per_eV_per_atom_in_ranges_from_the_fermi_level": {"−1.5 to 0 eV": 0.44, "−0.3 to 0 eV": 0.37, "0 to 0.3 eV": 0.39, "0 to 1.5 eV": 1.13}, "shares_at_the_fermi_level_percent": {"Ba 5d": 63, "Pt 5d": 3, "the rest": 34}, "states_at_the_fermi_level_per_eV_per_atom_of_its_element": {"Ba 5d": 0.33, "Pt 5d": 0.034}}, "ground_state": {"method": "r²SCAN", "program": "our DFT code", "energy_above_hull_meV_per_atom": 0, "magnetic_order": "none"}, "notes_on_the_results": {"notes": ["Within 1.5 eV of the Fermi level the density of states, per eV and atom and averaged over about 0.1 eV, is highest (2.32) at +1.15 eV. Unaveraged, it is under 0.002, as in a gap or a very light band, from about −2.18 to −0.93 eV.", "The remaining notes are on the crystal's structure and ground state.", "The crystal's relaxation began in space group Pnnm with 6 atoms in the primitive cell, and ended within 0.03 Å of the higher symmetry of space group P4_2/mnm."]}, "run_times": {"this_property": ["Our DFT code, r²SCAN single point with density of states, 2 runs (6 atoms, 200 k-points, 1,134-point k-mesh for the density of states): 17 to 27 s each on 16 vCPUs.", "Of these, the runs added for the analysis of the shells (methods run: r²SCAN) used 4.5 vCPU-minutes.", "Of these, the runs added for the analysis of the Fermi level (methods run: r²SCAN) used 7.2 vCPU-minutes.", "A calculation may also rest on runs that weren't added for it."]}}